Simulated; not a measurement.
{"formula": "AlPS4", "space_group": "I222", "property": "large polarons", "method": {"name": "r²SCAN+rVV10, by Fröhlich's model and Feynman's solution of it, from the band masses, the Born charges and the vibrations at Γ, with the response to a field in r²SCAN", "program": "dft", "known_error": "In our tests on six simple semiconductors and halides, the electrons' coupling lay within 20% of the value that follows from measurements in five (listed by Devreese, arXiv:cond-mat/0004497) and was half of it in CuCl (whose measured phonon we took from memory), and holes, edges of d or f bands and compounds of Pb, Bi or Po weren't tested."}, "notes": ["Masses are in electron masses, at the polar phonons' energy from each band edge, and α is the Fröhlich coupling. The model leaves out short-range forces, which can trap a carrier whatever its α.", "Here k is in the reciprocal vectors of the cell that is given.", "The remaining notes are on the crystal's structure and ground state.", "The gap in r²SCAN+rVV10 is typically 20 to 30% too narrow, by our tests."], "values": {"electron_frohlich_coupling": 0.915, "electron_polaron_binding_meV": 54, "electron_polaron_mass_m_e": 1.2, "hole_frohlich_coupling": 1.13, "hole_polaron_binding_meV": 65, "hole_polaron_mass_m_e": 2.2, "mean_longitudinal_polar_phonon_meV": 57}, "structure": {"cell": {"a": 5.652, "b": 5.681, "c": 9.124}, "sites": [["Al", "2a", 0, 0, 0], ["P", "2b", 0.5, 0, 0], ["S", "8k", 0.2233, 0.2941, 0.3765]], "relaxed_in": "r²SCAN+rVV10", "starting_structure": "a calculated one from the Materials Project"}, "ground_state": {"method": "r²SCAN+rVV10", "program": "dft", "energy_above_hull_meV_per_atom": 10, "magnetic_order": "none"}, "notes_on_the_results": {"notes": ["ε∞ is 4.00 and ε₀ is 5.19, and 1/ε∞ − 1/ε₀, as a mean over directions, is 0.0526. The longitudinal polar modes that screen most lie between 17 and 74 meV. One mean stands for them only roughly.", "Electrons, at the zone-boundary point k = (0, 0, 1): the conductivity mass is 1.0, and α uses ⟨√m⟩² = 1.1. Summed over the polar modes, α is 0.91, and with a mean phonon of 59 meV the length √(ħ/2mω) is 7.6 Å. The polaron is bound by 54.3 meV, and its mass is 1.2. By direction and band, the masses run from about 0.63 to 2.8 or more, so one mass stands for them only roughly.", "Holes, at a point near k = (0, 0.58, 0): the conductivity mass is 1.8, and α uses ⟨√m⟩² = 1.9. Summed over the polar modes, α is 1.13, and with a mean phonon of 57 meV the length √(ħ/2mω) is 6.0 Å. The polaron is bound by 64.9 meV, and its mass is 2.2.", "The remaining notes are on the crystal's structure and ground state.", "The crystal lies 10 meV per atom above another structure of this formula, one built by analogy with a form of GaPS₄, in space group P2_1/c."]}, "run_times": {"this_property": ["r²SCAN+rVV10 finite-difference Γ-point phonons with their ground state (6 atoms, 5×5×5 k-mesh): 33 s on 16 vCPUs (AMD EPYC).", "r²SCAN DFPT permittivity and Born charges with their ground state (6 atoms, 5×5×5 k-mesh, further k-points of its own for the field's response): 6 s on 16 vCPUs (AMD EPYC).", "r²SCAN+rVV10 single point with band energies, 2 runs (6 atoms, 72 k-points): 7 s (bands at 56 k-points) and 8 s (bands at 99 k-points) on 4 vCPUs (AMD EPYC).", "Together these used 11 vCPU-minutes."]}}